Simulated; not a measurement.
{"formula": "Cu2S2O7", "space_group": "C2/c", "property": "relaxed structure and formation energy", "method": {"name": "r²SCAN", "program": "dft", "known_error": "On oxides and halides in our tests, it missed measured formation enthalpies by 0.07 eV per atom and volumes by 1% on average. Its competing phases and elements may have used any of our builds. Put on one zero, their energies agreed within 0.13 meV per atom in nine of ten, but about one magnetic run in fifty ended in another state."}, "notes": ["The hull is built from a list of measured and predicted phases of these elements, in the same method. Most of those were relaxed by a learned potential and then loosely by DFT, which in a few left the potential's cell as it was.", "In our tests the cohesive energies of 22 transition metals missed by 0.4 eV per atom on average, and a compound carries its elements' errors in proportion.", "A label such as O1 counts that element's sites, in the structure's order.", "The formation energy is relative to fcc Cu, orthorhombic S₈ and O₂ molecules.", "r²SCAN binds monovalent Cu in oxides too weakly against divalent Cu and the metal, by about 0.1 eV for each Cu atom in our test against measurement. So it makes Cu₂O unstable against CuO and Cu, though the real one is stable.", "r²SCAN puts Cu's and Ag's filled d levels too high, so such a compound's gap is typically 0.8 to 1.5 eV too narrow, and can close."], "values": {"formation_energy_eV_per_atom": -1.018, "energy_above_hull_meV_per_atom": 159, "cohesive_energy_eV_per_atom": 4.07, "band_gap_eV": 2.23, "gap_is_direct": false, "least_direct_gap_eV": 2.33, "density_g_per_cm3": 3.38, "volume_Å3_per_atom": 13.53, "magnetic_order": "none", "dimensions_of_bonding": 3, "is_polar": false, "nearest_neighbours_Å": {"S–O": 1.43, "Cu–O": 1.87}, "neighbours": {"Cu": "4 O (2 at 1.87 to 1.88 and 2 at 2.45 to 2.65 Å, the nearest two 158° apart) and 1 Cu at 2.71 Å [CuO₄, with angles of 92 to 158°]", "S": "4 O (1 at 1.43, 2 at 1.46 and 1 at 1.64 Å)", "O1": "2 S at 1.64 Å (125° apart)", "O2": "1 S at 1.43 Å and 2 Cu at 2.45 and 2.65 Å", "O3": "1 S at 1.46 Å and 1 Cu at 1.88 Å (S–O–Cu 136°)", "O4": "1 S at 1.46 Å and 1 Cu at 1.87 Å (S–O–Cu 140°)"}, "lowest_mixture_of_other_formulas": [{"formula": "CuSO4", "space_group": "Pnma", "share_of_atoms": 0.955, "formation_energy_eV_per_atom": -1.219, "structure_is_from": "the Materials Project"}, {"formula": "CuS", "space_group": "R-3m", "share_of_atoms": 0.045, "formation_energy_eV_per_atom": -0.293, "structure_is_from": "our own calculations"}], "energy_above_that_mixture_meV_per_atom": 159}, "structure": {"cell": {"a": 7.042, "b": 8.604, "c": 10.582, "beta": 111.82}, "sites": [["Cu", "8f", 0.1925, 0.0451, 0.0171], ["S", "8f", 0.2231, 0.183, 0.2984], ["O", "4e", 0, 0.2705, 0.25], ["O", "8f", 0.1453, 0.2093, 0.6052], ["O", "8f", 0.1982, 0.0311, 0.3519], ["O", "8f", 0.2358, 0.3314, 0.8262]], "relaxed_in": "r²SCAN", "before_relaxation": {"source": "a calculated one from the Alexandria database", "space_group": "C2/c", "cell": {"a": 7.325, "b": 9.055, "c": 10.677, "beta": 108.73}, "sites": [["Cu", "8f", 0.1874, 0.0281, 0.023], ["S", "8f", 0.2133, 0.1781, 0.2948], ["O", "4e", 0, 0.2622, 0.25], ["O", "8f", 0.1636, 0.2144, 0.6193], ["O", "8f", 0.1891, 0.036, 0.3549], ["O", "8f", 0.2453, 0.3445, 0.8296]]}}, "notes_on_the_results": {"notes": ["DFT reaches this structure both by itself and after a learned potential has taken the relaxation's first steps. No distortion of lower symmetry was looked for, except any that an order of spins or orbitals brings, so the crystal may be unstable against one.", "Through its 4 O, Cu shares an edge with 1 Cu, and corners with 4 S. Through its 4 O, S shares corners with 4 Cu and 1 S (S–O–S 125°).", "Another structure of this formula, one built by analogy with a form of Ag₂S₂O₇, in space group P-1, lies 12 meV per atom below the crystal. That structure has a formation energy of −1.030 eV per atom and 13.0 Å³ per atom, and is listed with 22 atoms in its primitive cell. On its own mesh of k-points, that structure's gap is 1.8 eV in r²SCAN.", "The CuS in the mixture lies 8 meV per atom below a measured form, which is in space group P6_3/mmc (COD 9009723).", "No moments survive from a start with parallel spins.", "The band gap is indirect, from a point near k = (0, 0.81, 0) to Γ. The least direct gap lies at Γ. Here k is in the reciprocal axes of the conventional cell."]}, "run_times": {"relaxation_and_ground_state": ["The learned potential PET-MAD, first guess at the structure, which DFT may not use (22 atoms): 18 s on 4 vCPUs (AMD EPYC).", "r²SCAN single point (22 atoms, 45 k-points, spin-polarised): 10 s on 16 vCPUs (AMD EPYC).", "r²SCAN single point (22 atoms, 30 k-points, spin-polarised): 26 s on 4 vCPUs (AMD EPYC).", "r²SCAN relaxation, 5 runs (22 atoms): from 12 s (24 k-points, 8 steps) to 21 s (45 k-points, 14 steps) on 16 vCPUs (AMD EPYC), summing to 80 s.", "r²SCAN single point with band energies (22 atoms, 45 k-points, bands at 79 k-points): 12 s on 16 vCPUs (AMD EPYC).", "r²SCAN single point with band energies (22 atoms, 45 k-points, bands at 15 k-points): 17 s on 4 vCPUs (AMD EPYC).", "Together these used 31 vCPU-minutes."]}}